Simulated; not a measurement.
{"formula": "PuPd5Al2", "space_group": "I4/mmm", "property": "orbital make-up of the electronic states", "method": {"name": "r²SCAN, with Löwdin's projections of the states", "program": "our DFT code", "known_error": "In our tests on 61 crystals, our DFT code and VASP agreed within 0.05 eV on a centre and 1 point on a share nine times in ten, but another choice of orbitals often changes a share by 10 to 60% of itself, and typically moves a centre by 0.1 eV, or by 0.3 for an early metal's d and 0.7 for a metal's p."}, "notes": ["Our DFT code projects the states on free atoms' orbitals, made orthogonal by Löwdin's method, and our own script averages over energy, so counts and shares are approximate.", "A shell's centre is the mean energy of the middle 80% of its filled states, over all its element's atoms, and its marks are the means around their 10% and 90% points. Its count includes its share of the bonds, so a formally empty shell has one too.", "Energies are from the Fermi level, and states are counted down to −12 eV, or −17 for Pu 6d and Al 3p. A shell may have gaps between its marks, so its centre is a mean and needn't be a level. Weight in a distant band can pull a mark far out, and the centre too.", "In reality the 5f states of Pu are much changed by spin–orbit coupling and by correlation, which are left out, so their figures are only a rough guide.", "Densities of states are of both spins, and are converged to about 5%, except beside narrow peaks and in dips. Those at the Fermi level are averaged over about 0.1 eV, so beside a steep edge they take in its tail.", "The rest of the states lies in shells that aren't named, such as most elements' outer s, or in no orbital, as between the atoms. Most metals' empty p shells aren't projected on, so their neighbours' counts and shares take in part of that weight.", "The d shell of Pu is wide enough to take in part of the neighbours' states, so its weight in the filled states and at the Fermi level can be too high.", "The remaining notes are on the crystal's structure and ground state.", "A partly filled 5f shell has several states in r²SCAN, and a calculation can end in one that is up to 0.1 eV per atom above the lowest, with another gap and another ranking of the magnetic orders. In our tests, r²SCAN's volumes for metals with moments on plutonium ran from 6% too small to 10% too large.", "The ground state's moments on plutonium are the spins alone, without the orbital moments that spin–orbit coupling brings. The real moments on plutonium, and their order, may be quite different, and in many such metals they vanish.", "DFT can miss strong correlation in the 5f bands of plutonium, so the real states at the Fermi level may be quite different.", "r²SCAN can give a metal moments that are too large, or that the real one lacks, and can choose the wrong order."], "caution": "The crystal's structure or ground state is in some doubt; see the notes after the results.", "values": {"filled_shells": {"Pu 6d": {"electrons_per_atom": 2.4, "centre_eV": -3.11, "lower_mark_eV": -5.2, "upper_mark_eV": -0.7}, "Pu 5f": {"electrons_per_atom": 5.3, "centre_eV": -1.15, "lower_mark_eV": -2.9, "upper_mark_eV": -0.4}, "Pd 4d": {"electrons_per_atom": 9.3, "centre_eV": -3.51, "lower_mark_eV": -5.1, "upper_mark_eV": -1.9}, "Al 3p": {"electrons_per_atom": 2.1, "centre_eV": -4.19, "lower_mark_eV": -7.6, "upper_mark_eV": -0.7}}, "states_at_the_fermi_level_per_eV_per_atom": 0.27, "mean_states_per_eV_per_atom_in_ranges_from_the_fermi_level": {"−1.5 to 0 eV": 0.71, "−0.3 to 0 eV": 0.39, "0 to 0.3 eV": 0.25, "0 to 1.5 eV": 0.4}, "shares_at_the_fermi_level_percent": {"Pd 4d": 32, "Al 3p": 24, "Pu 5f": 15, "Pu 6d": 11, "the rest": 17}, "states_at_the_fermi_level_per_eV_per_atom_of_its_element": {"Pu 6d": 0.24, "Pu 5f": 0.33, "Pd 4d": 0.14, "Al 3p": 0.26}}, "structure": {"cell": {"a": 4.144, "c": 14.986}, "sites": [["Pu", "2a", 0, 0, 0], ["Pd", "2b", 0, 0, 0.5], ["Pd", "8g", 0, 0.5, 0.1466], ["Al", "4e", 0, 0, 0.2532]], "relaxed_in": "r²SCAN", "starting_structure": "a calculated one from the Materials Project"}, "ground_state": {"method": "r²SCAN", "program": "our DFT code", "energy_above_hull_meV_per_atom": 0, "magnetic_order": "antiferromagnetic"}, "notes_on_the_results": {"notes": ["Within 1.5 eV of the Fermi level the density of states, per eV and atom and averaged over about 0.1 eV, is highest (1.05) at −1.35 eV. Within 1.5 eV of the Fermi level it is lowest (0.22) at +1.05 eV.", "The remaining notes are on the crystal's structure and ground state.", "In its magnetic order, a distortion strains the crystal by up to 0.3% and shifts atoms by up to 0.01 Å, which is averaged out in the structure that is given."]}, "run_times": {"this_property": ["Our DFT code, r²SCAN single point with density of states (16 atoms, 405 k-points, 2,312-point k-mesh for the density of states, spin-polarised): 3.5 min on 16 vCPUs (AMD EPYC)."]}}